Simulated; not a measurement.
{"formula": "Rb2Pu2HfS6", "space_group": "C2/m", "property": "refractive index and optical absorption", "method": {"name": "r²SCAN+rVV10 by independent particles, moved to HSE06's gap, without excitons, local fields, phonons or spin–orbit coupling", "program": "dft", "known_error": "We have no test on magnets, and in our tests on 54 other crystals with direct gaps over 1.2 eV, it missed the refractive index measured below the gap by 3% on average."}, "notes": ["Spin–orbit coupling, which is left out, splits a partly filled f shell, and may change the gap and this spectrum markedly.", "The onsets share the error of HSE06's gap. We have no test on such magnets, and in our tests on four magnetic dioxides of actinides HSE06 missed the measured gap by 0.3 eV on average.", "The remaining notes are on the crystal's structure and ground state.", "A partly filled 5f shell has several states in r²SCAN, and a calculation can end in one that is up to 0.1 eV per atom above the lowest, with another gap and another ranking of the magnetic orders.", "r²SCAN puts the filled 5f levels of plutonium too high and the empty ones too low, so the real gap may be much wider than r²SCAN's.", "With spin–orbit coupling a gap in r²SCAN+rVV10 is usually too narrow, so it needn't be nearer the real one than the gap without.", "r²SCAN+rVV10 can choose the wrong magnetic order, or give one to a crystal that really has none."], "caution": "Some of these results are doubtful; see the notes after them.", "structure": {"cell": {"a": 6.961, "b": 11.83, "c": 8.056, "beta": 107.03}, "sites": [["Rb", "4g", 0, 0.1715, 0], ["Pu", "4h", 0, 0.3339, 0.5], ["Hf", "2c", 0, 0, 0.5], ["S", "4i", 0.2422, 0, 0.3132], ["S", "8j", 0.2196, 0.155, 0.6877]], "relaxed_in": "r²SCAN+rVV10", "starting_structure": "a calculated one from the Alexandria database"}, "values": {"refractive_index_at_long_wavelengths": 2.2, "electronic_permittivity": 4.86, "refractive_index_at_589_nm": 2.34, "refractive_index_at_589_nm_by_polarisation": {"nearly perpendicular to the ab plane": 2.09, "at 23° from a": 2.43, "at 23° from b": 2.5}, "birefringence_at_long_wavelengths": 0.278, "birefringence_at_589_nm": 0.405, "abbe_number": null, "onset_of_direct_absorption_at_1_per_μm_eV": 2.56, "onset_above_band_gap_eV": 0.22, "onset_of_direct_absorption_at_10_per_μm_eV": 3.16, "direct_absorption_at_589_nm_per_μm": 0, "efficiency_of_an_ideal_solar_cell_0.5_μm_thick_by_direct_absorption_percent": 9.9}, "ground_state": {"method": "r²SCAN+rVV10", "program": "dft", "energy_above_hull_meV_per_atom": 10, "magnetic_order": "antiferromagnetic"}, "notes_on_the_results": {"notes": ["Every transition is moved up by 1.61 eV, which makes the least direct gap 2.50 eV, as in HSE06. The band gap in HSE06 is 2.34 eV, and without phonons nothing is absorbed between the two.", "The transition across r²SCAN+rVV10's least direct gap is forbidden or nearly so: its Kane energy 2|p|²/m is under 0.01 eV. The first transition at that point whose mean Kane energy is 1 eV or more lies 2.96 eV higher.", "Some polarisation reaches 1 per μm at 2.53 eV, and at 2.99 eV all of them do, a spread of 0.46 eV. The first polarisation lies nearly perpendicular to the bc plane and the last nearly perpendicular to the ab plane, 78° apart.", "Up to 9 eV, the mean ε₂, smoothed by 0.1 eV, has peaks of 2.5 at 3.8 eV, 2.8 at 4.6 eV, 5.7 at 5.5 eV and 4.3 at 6.7 eV.", "The mean index rises by 0.2017 from 656 to 486 nm, for an Abbe number of 6.7, which doesn't count, since the crystal absorbs at or near those wavelengths.", "Sunlight (AM1.5G) offers 8.4 mA/cm² above the band gap of 2.34 eV, of which a film 500 nm thick on a mirror, with no reflection at its front, absorbs 5.3 by direct transitions. With only the radiative loss of a perfect absorber with that gap, a film's efficiency would be 9.9%. That is as uncertain as the absorption near the edge.", "The shift exceeds the gap that it corrects, so the strength of the absorption near the edge is uncertain. Where that absorption is strong, the index is uncertain too, even at long wavelengths. In a magnet one shift for all transitions is crude, and those within an ion's own shell, which colour many such crystals, are missing. Its magnetic order, with its orbitals, has less symmetry than the given structure, and so adds to any difference between polarisations. Domains, or warmth, would average that part out. With Pu, spin–orbit coupling could lower the edge by anything from almost nothing to about 1.2 eV, and no value from this spectrum is corrected for that. If p, d or f levels of Pu form a band edge, spin–orbit coupling mixes them, which can brighten a weak or forbidden transition, though not one that parity forbids, and can shrink the spread between polarisations. r²SCAN+rVV10 misplaces the f levels of Pu, so the transitions from or to them are unreliable.", "The remaining notes are on the crystal's structure and ground state.", "The ground state's moments on plutonium are the spins alone, without the orbital moments that spin–orbit coupling brings. The real moments on plutonium, and their order, may be quite different, or they may vanish.", "In its magnetic order, a distortion strains the crystal by up to 0.3%, which is averaged out in the structure that is given."]}, "run_times": {"this_property": ["HSE06 single point with band energies, 2 runs (22 atoms, 18 k-points, bands at 7 k-points, spin-polarised): 49 to 84 min each on 32 vCPUs (Intel Xeon).", "PBEsol+U single point, 2 runs (22 atoms, 6 k-points, spin-polarised): 29 s to 5.9 min each on 4 vCPUs (Intel Xeon).", "PBEsol+U search for the lowest filling of the orbitals (22 atoms, 6 k-points, spin-polarised, light settings): 6.9 min on 4 vCPUs (Intel Xeon).", "r²SCAN+rVV10 single point with independent-particle optics, 2 runs (22 atoms, 90 k-points, spin-polarised): 7.3 min (1 k-point for the optics, 93 empty bands) and 1.8 h (170 empty bands, k·p interpolation between the k-points) on 16 vCPUs (Intel Xeon).", "Together these used 103 vCPU-hours."]}}